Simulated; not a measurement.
{"material": "amorphous La₄₉Zr₂₅Al₁₅Hf₁₁ oxynitride with 6% N", "family": "amorphous high-κ oxides", "design": {"base": "La", "second": "Hf", "second_percent": 11, "third": "Al", "third_percent": 15, "fourth": "Zr", "fourth_percent": 25, "nitrogen": 6}, "nominal_atomic_percent": {"Al": 5.7, "Hf": 4.18, "La": 18.62, "N": 3.72, "O": 58.27, "Zr": 9.5}, "method": "One cell of this glass, which learned potentials quenched from the melt and DFT then relaxed. One cell's values scatter about the glass's. Springs kept the hot anions from pairing. So fast a quench leaves more disorder than a real glass has, and the composition may really crystallise or unmix. VASP then calculated the cells in r²SCAN+rVV10 at one k-point, without spin. A cell counts as relaxed if no force is over 0.15 eV/Å. A learned potential proposes how the ions follow a strain or a field, and directions in which it slides are pinned. That can leave one cell's modulus a fifth too high. The moduli are Voigt's averages, an upper bound. Neighbours are counted within 1.32 times the cation's usual distance to its three nearest anions, and their means are over the cations. The mean bond length averages each kind of bond's median. The formation energy is from the elements' crystals and molecules, whose runs had their own cutoff and k-meshes, with no correction. The electrons' responses are plain r²SCAN's. The spectrum is of independent electrons on a finer mesh, with the empty bands raised by HSE06's shift. Tauc's line is fitted where α is 30,000 to 200,000 per cm, and no gap is given where it ends well below the cells' lowest transitions. The index is at 633 nm, from ε∞ in a finite field, with that spectrum's dispersion.", "check_against_measurements": {"summary": "Against measurements on dense films and bulk glasses of oxides and oxynitrides, this method's mean error, and its root-mean-square error in a change, were: density 1% low and 5% (45 cases); Young's modulus 18% low and 21% (29 cases); index 1% high and 3% (34 cases); dielectric constant κ 3% low and 37% (76 cases); Tauc gap 13% low and 23% (31 cases, and 1 with no value). Over amorphous materials of all sorts, they were 1% high and 2% for 50 bond lengths, and 1% high and 13% for 53 coordination numbers. No formation energy or thermal conductivity was compared.", "properties": {"density": {"bar": "met", "least_change_taken_as_resolved": "12%"}, "Young's modulus": {"bar": "missed, with an error in a change of 21% (23% among films), against a bar of 11% and 64% for predicting no change", "least_change_taken_as_resolved": "26%"}, "refractive index": {"bar": "missed, with an error in a change of 4.1% among films, against a bar of 3.5% and 19% for predicting no change", "least_change_taken_as_resolved": "7%"}, "dielectric constant κ": {"bar": "missed, with an error in a change of 37% (45% among films), against a bar of 15% and 90% for predicting no change", "least_change_taken_as_resolved": "57%"}, "Tauc gap": {"bar": "missed, with an error in a change of 23%, against a bar of 9% and 39% for predicting no change", "least_change_taken_as_resolved": "26%"}, "mean bond length": {"bar": "missed, with an error in a change of 2.7% among films, against a bar of 2% and 22% for predicting no change", "least_change_taken_as_resolved": "4%"}, "mean coordination number": {"bar": "missed, with an error in a change of 13% (15% among films), against a bar of 10% and 69% for predicting no change", "least_change_taken_as_resolved": "17%"}}}, "known_limit": "In the comparison with measurements, five of nine films with much La or Zr had a calculated κ of 1.6 to 1.8 times the measured one, though two of LaLuO₃ had a third too little. So a rise in κ that comes from adding either may not be real.", "atoms_in_the_cell": {"Al": 5, "Hf": 4, "La": 19, "N": 4, "O": 58, "Zr": 10}, "density_g_per_cm3": 6.174, "youngs_modulus_gpa": 113.07, "mean_coordination": 6.263, "mean_bond_length_angstrom": 2.31, "formation_energy_ev_per_atom": -3.534, "static_dielectric_constant": 22.955, "refractive_index": 2.114, "tauc_gap_ev": 4.444, "bulk_modulus_gpa": 104.125, "shear_modulus_gpa": 42.862, "electronic_dielectric_constant": 4.311, "hse06_gap_between_levels_at_gamma_ev": 4.286, "failures": [], "structure_from_the_learned_potential": {"cubic_cell_side_angstrom": 11.372, "positions_angstrom": {"Al": [[3.594, 10.724, 7.191], [4.257, 0.601, 1.393], [10.203, 5.603, 2.461], [5.328, 4.52, 5.704], [8.539, 8.484, 3.425]], "Hf": [[8.992, 0.85, 3.287], [0.402, 11.194, 4.693], [7.398, 1.627, 10.891], [10.623, 9.27, 1.466]], "La": [[4.987, 1.797, 7.942], [4.702, 3.859, 0.435], [9.766, 3.897, 11.204], [2.296, 10.342, 10.099], [1.224, 1.197, 1.509], [6.71, 9.587, 8.878], [11.116, 7.523, 4.841], [3.444, 1.976, 4.431], [2.735, 9.249, 2.723], [1.019, 6.509, 11.314], [7.233, 3.701, 3.2], [7.651, 6.689, 0.509], [6.83, 10.13, 1.226], [8.327, 1.889, 6.591], [6.827, 4.616, 8.913], [1.278, 8.052, 7.841], [2.96, 4.802, 8.504], [6.151, 10.346, 4.913], [7.769, 6.807, 6.493]], "N": [[9.163, 9.588, 8.647], [2.817, 10.999, 0.795], [6.998, 8.045, 2.594], [8.786, 8.572, 5.232]], "O": [[9.436, 1.712, 10.443], [3.127, 5.444, 11.068], [0.551, 0.533, 9.755], [10.846, 11.018, 0.606], [5.023, 10.924, 2.62], [0.169, 9.583, 3.393], [10.433, 3.042, 6.714], [4.289, 5.868, 4.776], [10.278, 6.874, 7.464], [9.787, 0.152, 5.164], [5.873, 5.31, 1.912], [7.303, 3.679, 11.1], [1.045, 8.475, 1.114], [4.604, 8.433, 4.377], [5.242, 3.378, 4.243], [7.769, 7.117, 8.971], [0.218, 8.682, 9.756], [0.139, 9.68, 6.179], [8.731, 4.977, 1.772], [4.075, 7.516, 1.703], [4.446, 0.274, 5.955], [2.305, 0.362, 7.822], [0.9, 5.912, 9.0], [1.785, 6.938, 4.066], [4.617, 10.816, 8.642], [5.441, 5.865, 7.113], [5.721, 5.907, 10.584], [2.103, 0.098, 3.592], [9.165, 2.75, 4.305], [4.602, 3.455, 9.46], [7.285, 0.912, 4.285], [9.19, 8.663, 0.118], [7.826, 11.007, 10.612], [7.012, 1.892, 8.911], [7.51, 10.995, 6.818], [9.891, 7.437, 2.665], [3.026, 7.993, 9.802], [8.162, 1.601, 1.619], [3.473, 2.143, 1.869], [9.912, 6.197, 10.795], [8.897, 10.131, 2.672], [10.457, 5.178, 4.118], [2.698, 6.473, 6.831], [0.947, 3.317, 8.616], [6.788, 5.662, 4.659], [0.953, 1.515, 5.76], [10.103, 0.561, 7.882], [5.928, 8.636, 11.033], [6.088, 8.511, 6.749], [3.173, 9.095, 6.819], [11.077, 1.336, 3.274], [5.557, 1.153, 0.299], [0.639, 4.961, 6.103], [9.206, 4.354, 8.784], [3.633, 3.76, 6.35], [1.682, 3.609, 3.995], [0.03, 4.908, 1.366], [6.476, 3.447, 6.716]], "Zr": [[11.121, 3.277, 4.798], [5.48, 6.821, 3.202], [2.335, 5.26, 5.007], [0.56, 1.488, 7.856], [9.962, 11.174, 9.966], [4.371, 7.273, 11.091], [9.394, 10.1, 6.66], [4.392, 7.508, 6.209], [10.926, 4.791, 7.875], [9.691, 7.751, 9.427]]}}, "structure_relaxed_by_dft": {"cubic_cell_side_angstrom": 11.314, "positions_angstrom": {"Al": [[3.544, 10.714, 7.094], [4.184, 0.622, 1.369], [10.098, 5.519, 2.493], [5.308, 4.494, 5.666], [8.482, 8.403, 3.379]], "Hf": [[9.063, 0.82, 3.223], [0.468, 11.09, 4.699], [7.409, 1.598, 10.806], [10.581, 9.197, 1.472]], "La": [[4.974, 1.832, 7.843], [4.673, 3.796, 0.436], [9.69, 3.834, 11.154], [2.343, 10.329, 10.021], [1.045, 1.318, 1.077], [6.628, 9.573, 8.812], [11.052, 7.442, 4.834], [3.34, 1.938, 4.364], [2.701, 9.184, 2.759], [1.016, 6.359, 0.089], [7.195, 3.57, 3.217], [7.609, 6.608, 0.492], [6.782, 10.093, 1.199], [8.316, 1.863, 6.553], [6.789, 4.601, 8.854], [1.269, 8.105, 7.83], [2.944, 4.856, 8.513], [6.128, 10.343, 4.836], [7.746, 6.758, 6.457]], "N": [[9.008, 9.462, 8.533], [2.688, 11.018, 0.808], [6.958, 7.976, 2.514], [8.707, 8.514, 5.183]], "O": [[9.438, 1.666, 10.373], [3.077, 5.362, 11.018], [0.654, 0.729, 9.871], [10.733, 10.958, 0.622], [4.972, 10.882, 2.569], [0.194, 9.528, 3.359], [10.395, 3.022, 6.76], [4.287, 5.839, 4.751], [10.22, 6.855, 7.379], [9.746, 0.163, 5.144], [5.834, 5.235, 1.897], [7.265, 3.655, 11.031], [1.034, 8.403, 1.053], [4.612, 8.39, 4.344], [5.18, 3.327, 4.223], [7.758, 7.03, 9.019], [0.105, 9.102, 9.607], [0.11, 9.573, 6.146], [8.638, 4.907, 1.793], [4.025, 7.426, 1.701], [4.482, 0.341, 5.94], [2.18, 0.301, 7.719], [0.81, 6.03, 9.033], [1.799, 6.915, 4.044], [4.532, 10.834, 8.584], [5.395, 5.83, 7.096], [5.647, 5.877, 10.508], [2.358, 11.068, 4.111], [9.244, 2.71, 4.218], [4.545, 3.439, 9.404], [7.305, 0.951, 4.179], [9.176, 8.644, 0.051], [7.825, 10.926, 10.532], [7.008, 1.891, 8.833], [7.459, 10.966, 6.755], [9.841, 7.368, 2.616], [2.946, 7.938, 9.757], [8.208, 1.615, 1.572], [3.413, 2.158, 1.846], [9.9, 6.18, 10.828], [8.841, 10.053, 2.654], [10.336, 5.184, 4.169], [2.662, 6.48, 6.803], [0.954, 3.394, 8.66], [6.758, 5.615, 4.642], [0.928, 1.58, 5.718], [10.148, 0.452, 7.883], [5.807, 8.644, 10.946], [6.072, 8.468, 6.729], [3.177, 9.064, 6.792], [11.18, 1.169, 3.156], [5.541, 1.138, 0.303], [0.641, 4.939, 6.087], [9.156, 4.393, 8.755], [3.617, 3.747, 6.338], [1.673, 3.648, 3.958], [11.31, 4.75, 1.448], [6.511, 3.454, 6.625]], "Zr": [[11.12, 3.274, 4.826], [5.449, 6.753, 3.169], [2.349, 5.242, 5.004], [0.554, 1.535, 7.874], [9.96, 10.965, 9.902], [4.315, 7.237, 11.035], [9.33, 10.02, 6.594], [4.376, 7.495, 6.176], [10.881, 4.814, 7.863], [9.64, 7.694, 9.39]]}}, "run_times": ["melt and quench on the learned potential PET-MAD-S 1.6 (with VASP's single points, to correct its pressure), 6 runs (100 atoms): 9,451 to 19,685 s each on 4 vCPUs (AMD EPYC).", "r²SCAN+rVV10 relaxation in VASP, 6 runs (100 atoms): 390 to 3,432 s each on 16 vCPUs (AMD EPYC, Intel Xeon).", "r²SCAN response to a field in VASP, 4 runs (100 atoms): 1,860 to 4,027 s each on 16 vCPUs (AMD EPYC, Intel Xeon).", "r²SCAN+rVV10 force constants in VASP, 4 runs (100 atoms): 1,189 to 1,345 s each on 16 vCPUs (AMD EPYC, Intel Xeon).", "r²SCAN+rVV10 elastic constants in VASP, 6 runs (100 atoms): 1,426 to 3,637 s each on 16 vCPUs (AMD EPYC, Intel Xeon).", "HSE06 levels in VASP, 4 runs (100 atoms): 374 to 564 s each on 16 vCPUs (AMD EPYC, Intel Xeon).", "r²SCAN optical spectrum in VASP, 4 runs (100 atoms): 918 to 1,509 s each on 16 vCPUs (AMD EPYC, Intel Xeon)."]}